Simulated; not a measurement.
{"formula": "Au3Al", "space_group": "Pmmn", "property": "optical response and colour of a metal", "method": {"name": "r²SCAN", "program": "dft", "known_error": "In our tests on 21 metals, its reflectance near 633 nm missed the measured one by 4 percentage points in the median, but by 19 to 28 in copper, TiN and AuAl₂, and in an earlier test by 38 in VN."}, "notes": ["The spectrum is that of independent particles, without local fields or spin–orbit coupling. The free electrons' damping isn't calculated, but taken as 0.1 eV. The transitions between bands are smeared by 0.1 eV, and their lifetimes, which would smooth peaks and dips, are left out.", "A reflectance is a flat surface's at normal incidence, and the colour is that of its mirror reflection in daylight. They and ε are means over polarisations. The film is free-standing and has that mean ε, and the sunlight is AM1.5G. The sphere is far smaller than the wavelength, and a value for a range is a mean over photon energy. The dip is the lowest clear local minimum from 390 to 750 nm, and its place is only rough.", "r²SCAN puts the filled d bands of Au too high, so any transitions from them begin too low, in a true metal by some tenths of an eV.", "The lowest plasmon is taken as the first energy at which ε₁ rises through zero with an ε₂ under 2, or under 5 if that zero is sharp. The strongest peak of energy loss can lie far higher. Over 8 eV ε₁ often grazes zero, so the plasmon can be many eV wide, and another zero could have counted. Its energy hasn't been tested against measurement."], "caution": "The crystal's structure or ground state is in some doubt; see the notes after the results.", "structure": {"origin_choice": 2, "cell": {"a": 4.518, "b": 5.758, "c": 5.16}, "sites": [["Au", "2a", 0.25, 0.25, 0.1315], ["Au", "4e", 0.25, 0.0011, 0.6639], ["Al", "2b", 0.25, 0.75, 0.1904]], "relaxed_in": "r²SCAN", "starting_structure": "a calculated one from the Alexandria database"}, "values": {"unscreened_plasma_energy_of_free_electrons_eV": 7.62, "least_unscreened_plasma_energy_over_polarisations_eV": 6.58, "polarisation_of_plasmon_and_onset": "along a", "lowest_plasmon_eV": 13.92, "interband_onset_eV": null, "reflectance_percent": {"450 nm": 54, "550 nm": 50, "633 nm": 75, "650 nm": 79}, "permittivity_at_633_nm": {"ε1": -11, "ε2": 7.1}, "dip_in_reflectance": {"wavelength_nm": 540, "reflectance_percent": 50}, "interband_ε2": {"0.5 eV": 25, "0.75 eV": 35, "1 eV": 36, "1.25 eV": 26, "1.5 eV": 14, "2 eV": 6.4, "3 eV": 12, "5 eV": 4.4}, "plasmonic_quality_−ε1/ε2_at_633_nm": 1.5, "colour_CIELAB": {"L*": 79, "a*": 13, "b*": 2, "C*": 13}, "sunlight_absorbed_by_an_opaque_piece_percent": 26, "daylight_through_a_10_nm_film_percent": 38, "width_of_hyperbolic_range_eV": 0.0, "absorption_of_a_small_sphere_in_water_um2_per_um3": {"400 to 700 nm": 21, "700 to 1350 nm": 2.1}, "mean_interband_ε2_from_800_to_2500_nm": 28}, "ground_state": {"method": "r²SCAN", "program": "dft", "energy_above_hull_meV_per_atom": 42, "magnetic_order": "none"}, "notes_on_the_results": {"notes": ["The free electrons' plasma energy is 7.62 eV (8.6 along a, 7.5 along b and 6.6 along c). The plasmon is given for light polarised along a, where the crystal conducts best. That polarisation's ε₁ first rises through zero at 5.36 eV, but with an ε₂ of 4.0 that is too damped to count as a plasmon. With such a loss a zero counts only if its width is under a fifth of its energy, and this one's width is 3.51 eV. The lowest zero that is sharp, or has little loss, is the plasmon at 13.92 eV.", "Up to 8 eV, the mean ε₂ of the transitions between bands has local peaks of 36 at 1.0 eV and 13 at 2.6 eV. For light polarised along a, the ε₂ of the transitions between bands is already over 1 at 0.3 eV, the lowest energy that is looked at, so no onset is given. A clear window, in which it stays under 1 just above the plasmon, is looked for only where the plasmon lies under 5 eV.", "At 633 nm, by axis, ε is −11 + 4.0i along a, −12 + 6.3i along b and −9.8 + 11i along c. Depending on the polarisation, it reflects 82% along a, 78% along b and 67% along c, a contrast of 15 points.", "Between 0.5 and 5 eV, a small sphere of it in water absorbs with its most prominent peak at 4.84 eV, where its cross-section for each volume is 95 μm² per μm³ and ε is −2.0 + 4.3i for the polarisation that absorbs most. The sphere's plasmon needs ε₁ near −3.5 and a small ε₂.", "From 5.37 eV to 5.64 eV, ε₁ is negative for one polarisation and positive for another. But to count as hyperbolic it has to be larger in size than ε₂ in both, and no such range is 0.05 eV wide. Within that stretch it comes nearest at 5.48 eV, where ε is 0.23 + 4.0i along a, −0.19 + 4.5i along b and −0.19 + 3.5i along c.", "The remaining notes are on the crystal's structure and ground state.", "Another structure of this formula, one built by analogy with a form of Ag₃Al, in space group R3, lies 13 meV per atom below the crystal."]}, "run_times": {"this_property": ["r²SCAN single point with independent-particle optics (8 atoms, 420 k-points, 210-point k-mesh for the optics, 103 bands, k·p interpolation between the k-points): 2.1 min on 4 vCPUs (Intel Xeon)."]}}